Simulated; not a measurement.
{"formula": "MgTiO3", "space_group": "R-3", "property": "a first look at the mean thermal expansion and, from orthorhombic up, each axis's", "method": {"name": "quasi-harmonic phonons in a learned potential, starting from the crystal as relaxed in r²SCAN", "program": "the learned potential PET-OMAD", "settings": {"potential": "PET-OMAD"}, "run_in": "PET-OMAD", "by_quantity": ["bulk modulus: PET-OMAD, Reuss's bound at 300 K, on a structure that the potential relaxed and DFT didn't", "Grüneisen parameter: PET-OMAD, quasi-harmonic to first order, on a structure that the potential relaxed and DFT didn't, at 300 K", "heat capacity: PET-OMAD, quasi-harmonic to first order, at constant pressure, on a structure that the potential relaxed and DFT didn't, at 300 K", "linear thermal expansion: PET-OMAD, quasi-harmonic to first order, on a structure that the potential relaxed and DFT didn't, at 300 K; a mean over directions", "mean linear thermal expansion: PET-OMAD, quasi-harmonic to first order, on a structure that the potential relaxed and DFT didn't; a mean over directions"], "in_general": "The potential, not DFT, relaxes the crystal, whose phonons are calculated with it pulled and pushed. Grüneisen's relation gives the expansion, at the volume of 0 K. A potential's phonons can change erratically with strain. Which axis expands most is often wrong. The potential gives the forces and stresses. Our own scripts relax the crystal and take its compliance and force constants by finite differences, phonopy interpolates those, and the scripts sum over the modes.", "caveats": ["In our test PET-OMAD ranked the axes rightly for only 11 of 22 crystals. It leaves out electrons, spins, defects, melting and other changes of phase, and any anharmonicity beyond the modes' shift with strain.", "This first-order formula was chosen here over the full quasi-harmonic one because it matched measured expansions better, and this crystal may have been among those compared."]}, "caution": "Some of these results are doubtful; see the notes after them.", "structure": {"cell": {"a": 5.054, "c": 13.879}, "sites": [["Mg", "6c", 0, 0, 0.1454], ["Ti", "6c", 0, 0, 0.356], ["O", "18f", 0.0177, 0.3717, 0.92]], "relaxed_in": "r²SCAN", "starting_structure": "a measured one from the Crystallography Open Database"}, "values": {"mean_linear_thermal_expansion_at_300_K_by_a_learned_potential_in_10⁻⁶/K": 9.5, "mean_linear_thermal_expansion_from_300_to_1000_K_by_a_learned_potential_in_10⁻⁶/K": 11.5, "mean_Grüneisen_parameter_at_300_K_by_a_learned_potential": 1.51, "thermal_pressure_coefficient_at_300_K_by_a_learned_potential_in_MPa/K": 4.54, "Reuss_bulk_modulus_at_300_K_by_a_learned_potential_in_GPa": "156.1 (and 165.8 at 0 K without vibrations)", "heat_capacity_at_constant_pressure_at_300_K_by_a_learned_potential_in_J/(K·mol_of_atoms)": 18.9, "thermal_expansion_along_a_at_300_K_by_a_learned_potential_in_10⁻⁶/K": 7.1, "thermal_expansion_along_b_at_300_K_by_a_learned_potential_in_10⁻⁶/K": 7.1, "thermal_expansion_along_c_at_300_K_by_a_learned_potential_in_10⁻⁶/K": 14.4}, "notes_on_the_results": {"notes": ["Thermal expansion, quasi-harmonic to first order, in the learned potential PET-OMAD, which learned PBEsol. The potential itself relaxed the crystal, to 10.20 Å³ per atom, and every value here is for that structure, which DFT didn't relax. The phonons are on a dense mesh, with the crystal pulled and pushed a little. The axes are those of its cell in R-3, with a = 5.05 and c = 13.85 Å. The values along them are very unsure: the length of our pulls alone can part two equivalent directions by 10 × 10⁻⁶/K, as it did when hcp Zr was treated as orthorhombic. In our test PET-OMAD ranked the axes rightly for only 11 of 22 crystals. It leaves out electrons, spins, defects, melting and other changes of phase, and any anharmonicity beyond the modes' shift with strain.", "At 300 K the mean linear coefficient is 9.5 × 10⁻⁶/K: 7.1 across c and 14.4 along c. The mean coefficient is 2.8 at 100 K, 7.2 at 200 K, 10.7 at 400 K, 11.3 at 500 K, 11.9 at 700 K and 12.2 at 1000 K, and averages 11.5 from 300 to 1000 K. The modes and the stiffness are kept as at 0 K, so a real crystal's coefficient usually rises further when hot.", "At 300 K the coefficient is the mean Grüneisen parameter, 1.51, times the heat capacity, 3.02 J/(K cm³), over three times the bulk modulus, 159.1 GPa by Reuss's bound, all at the volume that zero-point motion gives at 0 K. The first two multiply to the thermal pressure coefficient, by which the pressure rises at fixed volume: 4.54 MPa/K.", "The lowest third of the modes, at 215 cm⁻¹ on average and with 39% of their kinetic energy on O, have a Grüneisen parameter of 1.35, and add 3.5 × 10⁻⁶/K to the mean coefficient. For the middle third (357 cm⁻¹, 59% on O) those are 1.76 and 3.9, and for the highest (576 cm⁻¹, 82% on O) 1.40 and 2.2.", "If the cell were held, the thermal pressure would grow by 4.37 across c and 4.74 along c, in MPa/K. The compliances that turn that into strain, at the volume of 0 K, are S₁₁ + S₁₂ = 2.58, S₁₃ = −0.89 and S₃₃ = 4.69 per TPa.", "Zero-point motion changes the static crystal's volume by +1.00%, and warming to 300 K by a further +0.44%. That takes the bulk modulus from the static crystal's 165.8 GPa to 156.1. The heat capacity at 300 K is 18.7 J/(K·mol of atoms) at constant volume, and 18.9 at constant pressure."], "on_the_method": {"caveats": ["The phonons are on a dense mesh, with the crystal pulled and pushed a little. The axes are those of its cell in R-3, with a = 5.05 and c = 13.85 Å. The values along them are very unsure: the length of our pulls alone can part two equivalent directions by 10 × 10⁻⁶/K, as it did when hcp Zr was treated as orthorhombic."]}}, "run_times": {"this_calculation": ["The learned potential PET-OMAD, relaxation (10 atoms): 8 s on 4 vCPUs (AMD EPYC).", "The learned potential PET-OMAD, relaxation, and quasi-harmonic phonons in supercells (10-atom unit cell): 53 s on 4 vCPUs (AMD EPYC).", "Together these used 4.1 vCPU-minutes."]}}